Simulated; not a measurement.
{"material": "amorphous SiO₂/largely crystalline HfO₂ with an oxide layer of W", "family": "dipole layers between amorphous silica and largely crystalline hafnia", "design": {"dopant": "W", "codopant": null, "share": 50}, "added_cations_1e14_per_cm2": {"W": 7.26}, "method": "Learned potentials made this structure. NEP89 quenched the two films, and PET-MAD relaxed them, and then, with every mass set to 25 u, melted the middle of the stack at 5000 K, held it at 3200 K for 4.5 ps, cooled it to 1400 K in 9 ps and then to 100 K, and relaxed it. r²SCAN at 500 eV (PAW, Γ point, dipole correction) then relaxed it for up to 12 steps, towards 0.12 eV/Å. Atoms tagged 0 stayed where the potentials put them, and those tagged 2 moved as one body. The undoped stacks' and crystalline oxides' values were calculated beforehand in the DFT code, with the same PAW files. A threshold shift is the vacuum step of a blank, which is the same stack with a layer of HfO₂, less this stack's.", "check_against_measurements": "This method missed its check: for six elements, differences between mean shifts were 0.32 V off, where 0.25 was allowed and predicting no change gives 0.44. That supports a large change's direction, and not its size. The other quantities are unchecked. No measured shift was compared for W.", "limits": "There is no silicon channel, gate metal or fixed charge, and the layer was put at the interface by hand. The potentials have no explicit long-range electrostatics. PET-MAD's energies favour large dipoles more than r²SCAN's do, so it probably exaggerates differences between layers. The slab's free faces can set its gap. The melt's height is fixed by an assumed volume for each oxide, which the added thickness mostly repeats.", "note": "This is one small glass. Its step scatters from glass to glass by 0.6 to 1.2 V, depending on the layer, so only the mean of many is a prediction. A state's shares are as the DFT code divides it among the atoms, and another division would give other shares.", "zero_of_the_shifts": "The blank only adds HfO₂ to HfO₂, which should shift nothing, yet its vacuum step lies 0.26 ± 0.05 V from that of the stack with no layer, for an unknown cause. So the zero of these shifts is unsure by about that much, and those from the blank were mostly more negative than the measured ones. This layer's mean shift is negative from the blank and positive from the stack with no layer, so the calculation doesn't show which way it moves a threshold.", "threshold_shift_of_all_cells_V": {"mean": -0.239, "standard_error": 0.08, "cells": 127, "mean_from_the_stack_with_no_layer": 0.022}, "r2SCAN": {"vacuum_step_hafnia_less_silica_eV": -1.503, "slab_gap_eV": 2.95, "highest_filled_state_shares": {"O": 0.95, "Si": 0.0, "Hf": 0.05, "W": 0.0}, "lowest_empty_state_shares": {"O": 0.37, "Si": 0.0, "Hf": 0.01, "W": 0.62}, "threshold_shift_V": 0.075, "largest_force_left_eV_per_angstrom": 0.117, "dopants": {"W": {"effective_coordination_number": 4.4, "oxygen_bond_angstrom": 1.83, "share_of_its_oxygens_on_Si": 0.13, "share_of_its_oxygens_on_Hf": 0.37}}, "Si_O_Si_bridges": 46, "oxygens_on_one_Si": 4, "O_O_bonds": 0}, "structure_from_the_learned_potentials": {"cell_angstrom": [10.5, 10.5, 31.0], "elements": "O Si Si Si O O O Si O O O Si Si O Si O Si Si Si O Si O O Si O O O Si Si O O O O O Si O O Si O O Si O O O O Si O O Si O O O O Si O Si O O O Si Si O O Si O O O O O O O O O O O O O O O Hf O O O Hf O O O Hf O O Hf O Hf O O O O Hf O O O Hf O O Hf O O Hf Hf Hf O O O Hf O Hf O O O O O Hf Hf Hf Hf O O O Hf Hf O O Hf O O O Hf Hf Hf O Hf O O O W O O W W O O O O O W O O W O O O O O O O W W O O O O O W O O O", "tags": "00111100000110111001000110100110001110100111110011010100111110001101111012212111111212121221211121122221122121122121221212122111122212221121222111111111111111111111111111111111", "positions_angstrom": [[3.377, 3.662, 5.998], [4.443, 4.417, 6.982], [7.194, 6.601, 9.147], [4.147, 3.341, 15.271], [7.761, 7.052, 12.282], [1.712, 7.121, 12.015], [4.053, 10.207, 8.447], [3.452, 9.07, 7.444], [10.32, 10.194, 5.812], [0.429, 7.787, 7.095], [9.6, 4.135, 7.31], [2.952, 10.096, 11.922], [4.815, 0.392, 9.721], [0.727, 4.237, 5.354], [4.681, 4.91, 12.65], [4.393, 1.926, 9.927], [0.809, 8.198, 11.221], [1.226, 7.245, 8.443], [0.24, 4.218, 8.428], [2.093, 6.996, 14.576], [5.361, 7.169, 6.926], [0.87, 9.965, 8.267], [9.397, 2.346, 5.321], [8.346, 8.265, 11.37], [0.792, 1.275, 10.059], [4.699, 8.564, 6.54], [8.291, 1.934, 10.975], [9.644, 3.925, 5.723], [10.428, 0.563, 8.942], [1.72, 9.508, 11.071], [9.06, 10.443, 9.515], [4.219, 6.012, 6.859], [7.773, 5.666, 7.954], [6.551, 6.678, 5.934], [1.45, 2.092, 11.278], [4.455, 4.362, 11.149], [9.996, 3.744, 9.78], [0.819, 9.331, 6.767], [9.157, 7.39, 16.022], [2.749, 7.837, 8.282], [1.814, 3.294, 6.201], [8.157, 7.725, 9.822], [10.395, 3.068, 16.82], [3.783, 1.769, 15.442], [6.27, 5.003, 12.884], [2.819, 7.402, 13.17], [6.019, 4.172, 6.59], [0.948, 5.666, 8.54], [7.831, 0.44, 10.448], [6.435, 0.438, 9.611], [9.992, 1.498, 7.688], [9.871, 8.497, 11.855], [1.41, 1.772, 5.791], [3.813, 3.419, 9.997], [2.364, 9.515, 6.316], [7.235, 5.285, 6.444], [3.21, 9.0, 13.123], [2.287, 3.284, 10.557], [0.476, 7.721, 9.753], [9.353, 3.186, 11.177], [7.408, 5.515, 11.869], [4.112, 3.984, 8.507], [5.928, 7.349, 8.454], [10.37, 1.303, 6.107], [6.814, 5.586, 10.351], [0.156, 2.708, 12.063], [1.483, 3.366, 7.799], [7.648, 9.732, 11.537], [4.328, 10.126, 11.072], [8.603, 4.42, 11.895], [4.045, 6.383, 12.91], [8.346, 4.826, 5.328], [8.926, 1.148, 18.374], [3.386, 5.389, 23.862], [10.385, 0.138, 23.858], [8.584, 1.584, 21.833], [6.885, 7.916, 23.671], [5.249, 1.553, 17.744], [1.631, 4.032, 21.918], [3.334, 8.121, 21.523], [5.261, 6.881, 21.906], [1.677, 9.319, 21.919], [5.242, 1.528, 21.888], [10.386, 3.915, 25.247], [4.935, 9.348, 21.186], [8.634, 2.621, 25.619], [8.716, 4.069, 21.864], [1.636, 1.251, 24.141], [6.906, 4.874, 20.432], [5.135, 7.873, 25.627], [3.386, 3.913, 25.244], [8.58, 9.336, 21.834], [5.137, 1.25, 24.141], [10.412, 4.309, 20.037], [1.63, 6.773, 22.068], [1.758, 2.754, 18.19], [3.384, 2.662, 23.658], [8.772, 0.287, 20.309], [5.029, 4.061, 21.931], [1.639, 5.061, 25.678], [3.386, 0.135, 23.855], [8.636, 6.507, 24.158], [1.635, 2.621, 25.612], [8.81, 5.819, 18.223], [1.622, 5.467, 20.448], [8.636, 10.318, 25.675], [10.386, 5.391, 23.866], [6.841, 8.364, 21.461], [10.385, 9.17, 25.254], [1.606, 0.179, 20.388], [3.309, 4.145, 20.089], [5.136, 2.62, 25.613], [10.378, 2.666, 23.66], [8.815, 5.568, 20.371], [5.136, 5.06, 25.677], [10.374, 8.191, 21.612], [10.377, 7.917, 23.672], [8.633, 7.874, 25.633], [3.357, 6.644, 20.184], [6.884, 2.664, 23.659], [1.65, 5.466, 18.3], [8.635, 1.254, 24.144], [6.854, 3.148, 21.608], [5.138, 6.502, 24.155], [6.887, 3.913, 25.246], [7.396, 7.454, 19.656], [6.969, 10.054, 19.995], [3.324, 1.282, 20.134], [5.2, 0.547, 19.89], [3.386, 9.169, 25.25], [6.888, 5.389, 23.863], [1.637, 10.316, 25.672], [10.42, 2.969, 21.578], [5.135, 10.316, 25.673], [1.633, 7.874, 25.625], [8.638, 5.062, 25.679], [4.916, 5.376, 20.397], [3.361, 2.779, 21.571], [6.886, 9.168, 25.253], [1.594, 1.509, 22.031], [1.636, 6.503, 24.155], [6.887, 0.136, 23.858], [3.383, 7.914, 23.67], [8.592, 6.828, 21.99], [7.952, 7.338, 17.842], [2.527, 8.93, 19.628], [5.361, 4.793, 18.434], [6.122, 3.289, 17.869], [2.564, 8.714, 17.735], [1.423, 0.276, 18.234], [10.335, 0.493, 16.319], [2.97, 4.174, 16.073], [5.541, 3.538, 16.062], [6.349, 2.377, 19.701], [4.436, 0.304, 16.467], [2.42, 1.135, 12.203], [7.777, 3.494, 17.6], [1.471, 4.206, 17.12], [0.943, 8.246, 17.165], [0.128, 1.655, 19.961], [8.231, 9.958, 14.858], [5.708, 10.142, 15.587], [3.472, 7.308, 17.49], [0.161, 8.758, 14.638], [10.079, 6.215, 13.583], [0.116, 1.535, 17.877], [9.452, 9.417, 15.883], [6.533, 7.015, 16.976], [8.548, 9.132, 17.575], [4.358, 9.916, 18.183], [10.344, 9.598, 20.11], [2.981, 9.727, 16.122], [0.246, 6.846, 14.989], [10.488, 6.834, 20.17], [0.449, 5.285, 15.956], [4.112, 3.85, 13.754]]}, "structure_after_r2SCAN": {"cell_angstrom": [10.5, 10.5, 31.0], "elements": "O Si Si Si O O O Si O O O Si Si O Si O Si Si Si O Si O O Si O O O Si Si O O O O O Si O O Si O O Si O O O O Si O O Si O O O O Si O Si O O O Si Si O O Si O O O O O O O O O O O O O O O Hf O O O Hf O O O Hf O O Hf O Hf O O O O Hf O O O Hf O O Hf O O Hf Hf Hf O O O Hf O Hf O O O O O Hf Hf Hf Hf O O O Hf Hf O O Hf O O O Hf Hf Hf O Hf O O O W O O W W O O O O O W O O W O O O O O O O W W O O O O O W O O O", "tags": "00111100000110111001000110100110001110100111110011010100111110001101111012212111111212121221211121122221122121122121221212122111122212221121222111111111111111111111111111111111", "positions_angstrom": [[3.377, 3.662, 5.998], [4.443, 4.417, 6.982], [7.195, 6.605, 9.144], [4.158, 3.438, 15.335], [7.781, 7.061, 12.284], [1.691, 7.146, 12.067], [4.053, 10.207, 8.447], [3.452, 9.07, 7.444], [10.32, 10.194, 5.812], [0.429, 7.787, 7.095], [9.6, 4.135, 7.31], [2.948, 10.113, 11.924], [4.81, 0.4, 9.719], [0.727, 4.237, 5.354], [4.672, 4.935, 12.668], [4.388, 1.934, 9.931], [0.809, 8.206, 11.23], [1.226, 7.245, 8.443], [0.24, 4.218, 8.428], [2.085, 7.124, 14.645], [5.361, 7.169, 6.926], [0.87, 9.965, 8.267], [9.397, 2.346, 5.321], [8.347, 8.276, 11.364], [0.794, 1.277, 10.055], [4.699, 8.564, 6.54], [8.286, 1.943, 10.978], [9.644, 3.925, 5.723], [10.428, 0.563, 8.942], [1.72, 9.514, 11.078], [9.058, 10.452, 9.519], [4.219, 6.012, 6.859], [7.773, 5.666, 7.954], [6.551, 6.678, 5.934], [1.445, 2.103, 11.271], [4.441, 4.367, 11.172], [9.987, 3.749, 9.778], [0.819, 9.331, 6.767], [9.137, 7.578, 16.114], [2.749, 7.837, 8.282], [1.814, 3.294, 6.201], [8.158, 7.732, 9.819], [10.367, 3.258, 16.964], [3.923, 1.843, 15.506], [6.262, 5.043, 12.886], [2.806, 7.439, 13.209], [6.019, 4.172, 6.59], [0.948, 5.666, 8.54], [7.827, 0.45, 10.449], [6.43, 0.447, 9.616], [9.992, 1.498, 7.688], [9.87, 8.519, 11.849], [1.41, 1.772, 5.791], [3.812, 3.429, 10.003], [2.364, 9.515, 6.316], [7.235, 5.285, 6.444], [3.21, 9.031, 13.133], [2.28, 3.295, 10.549], [0.491, 7.712, 9.765], [9.347, 3.196, 11.176], [7.41, 5.531, 11.87], [4.112, 3.984, 8.507], [5.928, 7.349, 8.454], [10.37, 1.303, 6.107], [6.815, 5.599, 10.354], [0.151, 2.715, 12.057], [1.483, 3.366, 7.799], [7.646, 9.74, 11.536], [4.319, 10.134, 11.067], [8.604, 4.433, 11.901], [4.01, 6.395, 12.942], [8.346, 4.826, 5.328], [8.904, 1.311, 18.489], [3.401, 5.656, 23.973], [10.4, 0.405, 23.97], [8.591, 1.839, 21.958], [6.9, 8.184, 23.782], [5.322, 1.701, 17.834], [1.642, 4.286, 22.024], [3.345, 8.36, 21.637], [5.284, 7.125, 22.016], [1.697, 9.578, 22.035], [5.261, 1.774, 21.998], [10.401, 4.182, 25.358], [4.938, 9.587, 21.298], [8.649, 2.889, 25.73], [8.745, 4.322, 21.961], [1.65, 1.519, 24.252], [6.925, 5.115, 20.547], [5.15, 8.141, 25.738], [3.401, 4.181, 25.355], [8.582, 9.58, 21.964], [5.152, 1.518, 24.252], [10.433, 4.537, 20.125], [1.639, 7.027, 22.172], [1.762, 2.901, 18.279], [3.399, 2.93, 23.769], [8.767, 0.514, 20.463], [5.047, 4.301, 22.041], [1.654, 5.329, 25.789], [3.4, 0.403, 23.966], [8.65, 6.774, 24.27], [1.65, 2.888, 25.723], [8.846, 6.036, 18.325], [1.64, 5.698, 20.548], [8.651, 10.585, 25.786], [10.401, 5.658, 23.977], [6.856, 8.594, 21.567], [10.399, 9.438, 25.365], [1.613, 0.415, 20.497], [3.331, 4.358, 20.2], [5.15, 2.887, 25.724], [10.393, 2.934, 23.771], [8.83, 5.803, 20.467], [5.151, 5.328, 25.788], [10.392, 8.421, 21.72], [10.391, 8.185, 23.783], [8.648, 8.142, 25.744], [3.376, 6.868, 20.311], [6.899, 2.932, 23.77], [1.764, 5.597, 18.4], [8.65, 1.522, 24.255], [6.874, 3.397, 21.716], [5.153, 6.77, 24.266], [6.902, 4.181, 25.358], [7.434, 7.698, 19.741], [6.976, 10.269, 20.117], [3.341, 1.5, 20.252], [5.219, 0.773, 20.001], [3.4, 9.437, 25.361], [6.902, 5.657, 23.974], [1.652, 10.584, 25.783], [10.44, 3.211, 21.676], [5.149, 10.584, 25.784], [1.648, 8.142, 25.736], [8.652, 5.33, 25.79], [4.932, 5.598, 20.501], [3.381, 3.012, 21.681], [6.901, 9.436, 25.364], [1.601, 1.762, 22.132], [1.651, 6.771, 24.266], [6.901, 0.404, 23.97], [3.398, 8.182, 23.781], [8.604, 7.076, 22.087], [7.966, 7.536, 17.918], [2.49, 9.127, 19.748], [5.369, 4.967, 18.556], [6.131, 3.477, 17.954], [2.529, 8.904, 17.858], [1.393, 0.448, 18.34], [10.306, 0.692, 16.393], [2.904, 4.222, 16.069], [5.508, 3.744, 16.168], [6.373, 2.602, 19.804], [4.494, 0.406, 16.607], [2.413, 1.151, 12.202], [7.778, 3.714, 17.676], [1.484, 4.352, 17.222], [0.93, 8.409, 17.246], [0.112, 1.875, 20.061], [8.229, 10.143, 14.884], [5.758, 10.128, 15.804], [3.467, 7.516, 17.621], [0.137, 8.914, 14.706], [10.086, 6.323, 13.728], [0.079, 1.7, 17.974], [9.429, 9.61, 15.935], [6.535, 7.161, 17.094], [8.501, 9.353, 17.601], [4.341, 10.102, 18.34], [10.341, 9.834, 20.244], [2.982, 9.908, 16.252], [0.248, 7.009, 15.112], [10.508, 7.065, 20.276], [0.421, 5.498, 16.148], [4.137, 3.891, 13.801]]}, "run_times": ["melt and quench of 2 cells with the learned potential PET-MAD, 64 runs (176 atoms): 2,266 to 5,828 s each on 4 vCPUs (AMD EPYC, Intel Xeon).", "r²SCAN relaxation, 126 runs (176 atoms): 113 to 816 s each on 16 vCPUs (AMD EPYC, Intel Xeon).", "HSE06 single point, 4 runs (176 atoms): 574 to 992 s each on 16 vCPUs (AMD EPYC, Intel Xeon).", "r²SCAN relaxation (176 atoms): 554 s on 16 vCPUs (AMD EPYC)."]}